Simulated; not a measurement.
{"formula": "MgAg9In2", "space_group": "P4/mmm", "property": "Bader charges", "method": {"name": "r²SCAN, with Bader's analysis of the density", "program": "our DFT code", "known_error": "In our tests on over 100 crystals, our DFT code's and VASP's mean charges of an element differed by 0.01 e in the median, and by about 0.3 e at most, in perchlorates, where our DFT code's match a calculation with all the electrons."}, "notes": ["Sites are numbered by element in the order of the structure's list, and are given only where an element's atoms differ by 0.05 e or more.", "A Bader charge is not an oxidation state: in a salt it's usually smaller, and in an alloy it also counts how the atoms share the space.", "Our own script averages the atoms' charges, and gives any maximum of the density on a bond between two like atoms of a non-metal or metalloid to those atoms.", "Electrons between the atoms, as in an electride, count as an atom's unless the density has a maximum there."], "values": {"mean_charges_e": {"Mg": 1.57, "Ag": -0.27, "In": 0.43}, "charges_of_unlike_sites_e": {"Ag1": -0.46, "Ag2": -0.15, "Ag3": -0.14, "Ag4": -0.34}, "mean_basin_volumes_Å3": {"Mg": 6.2, "Ag": 19.3, "In": 18.4}}, "structure": {"cell": {"a": 4.194, "c": 12.316}, "sites": [["Mg", "1a", 0, 0, 0], ["Ag", "1c", 0.5, 0.5, 0], ["Ag", "2e", 0, 0.5, 0.5], ["Ag", "2h", 0.5, 0.5, 0.3311], ["Ag", "4i", 0, 0.5, 0.1625], ["In", "2g", 0, 0, 0.3316]], "relaxed_in": "r²SCAN", "starting_structure": "a calculated one from the Alexandria database"}, "ground_state": {"method": "r²SCAN", "program": "our DFT code", "energy_above_hull_meV_per_atom": 7, "magnetic_order": "none"}, "run_times": {"this_property": ["Our DFT code, r²SCAN single point with Bader charges (12 atoms, 392 k-points): 23 s on 4 vCPUs (AMD EPYC)."]}}